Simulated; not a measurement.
{"material": "Cr(110) on C(0001) (graphite structure)", "family": "metal films on ceramics with which they would react", "design": {"metal": "Cr(110)", "substrate": "graphite(0001)"}, "interface": "Cr(110) on C(0001) (graphite structure)", "metal_structure": "bcc", "model": "A clean film on a clean face, at 0 K. It is strained to a common cell with at least six of its atoms to a layer, and never to a smaller one or a multiple of that, even where the two lattices match, so it usually meets the face at many different sites. The work of adhesion is the work to part them, or twice the metal's surface energy if that is less. The contact angle follows from it by the Young–Dupré equation.", "method": "r²SCAN+rVV10 with PAW at 450 eV, in our DFT code. The learned potential PET-MAD searched for the face's reconstruction and the film's placing, and DFT relaxed the lowest that it found, with the ceramic's lower half held and the film's outer layers rigid. There is no dipole correction. The ceramic's surface energy is for a slab 50 Å thick, with four times the layers of the one under the film and all its atoms free, by r²SCAN+rVV10 in our DFT code, with its own PAW datasets and a smooth cutoff centred on 450 eV, with a dipole correction and 0.05 eV of smearing. A slab half as thick gives the same within 1%. Each material's crystal, the ceramic's surface energy, the metal's and an insulator's band edges were calculated once beforehand, and aren't among this design's timed runs. The crystals and edges are from our DFT code, and a surface energy whose method isn't given above is from our DFT code.", "check_against_measurements": {"summary": "This method failed its check. On 45 pairs that would react, changes in the work of adhesion were 1.3 J/m² from those of liquid drops, mostly read at second hand, where 0.45 was allowed and predicting none gives 0.94. Under half of the large changes had the right sign. The drops' works were divided by 0.78, for temperature. A real drop lies on the products of its reaction, while this film lies on the unreacted crystal. The angle was not scored, and the height and any barrier are unchecked.", "properties": {}}, "warnings": ["This method makes chromium far too magnetic, with 2.4 to 2.8 μB inside test films and a lattice constant of 2.945 Å in our DFT code, and 2.7 μB and 2.950 Å for the crystal in VASP, against a measured 0.62 μB and 2.884 Å (as quoted by Harris-Lee et al. 2021, arXiv:2103.02532). Held nonmagnetic, in cells of other strains, its surface energy was a quarter higher, and its work to part about 0.1 J/m² higher on three oxides and 1.0 higher on one nitride. So its values needn't be real chromium's.", "The pair was screened for reactions by a potential with no spin, which can miss this metal's."], "caution": "Some of these results are doubtful; see the notes after them.", "work_of_adhesion_J_per_m2": 0.84, "work_to_part_J_per_m2": 0.84, "work_to_part_before_sides_relax_J_per_m2": 0.89, "work_to_part_by_PET_MAD_J_per_m2": 1.16, "given_back_as_sides_relax_J_per_m2": {"film": 0.01, "ceramic": 0.03}, "contact_angle_degrees": 137, "metal_surface_energy_J_per_m2": 3.13, "ceramic_surface_energy_mean_of_both_faces_J_per_m2": 0.22, "first_layer_above_highest_ceramic_atom_angstrom": 2.21, "first_layer_to_nearest_ceramic_atom": {"Cr–C": {"least_angstrom": 2.29, "mean_angstrom": 2.35, "film_atoms": 10, "film_atoms_near_the_least": 10, "near_means_within_angstrom": 0.35}}, "in_the_top_angstrom_of_a_cell_of_the_bare_face": "2 C", "area_angstrom2": 62.6, "film_principal_strains": [0.021, 0.0003], "angle_as_laid_between_film_shortest_in_plane_bond_and_face_shortest_repeat_degrees": 19.1, "k_mesh": [4, 3, 1], "structure_relaxed_by_PET_MAD": {"cell_angstrom": [[-7.365, 0.0, 0.0], [2.455, -8.505, 0.0], [0.0, 0.0, 29.691]], "elements": ["C", "C", "C", "C", "C", "C", "C", "C", "C", "C", "C", "C", "C", "C", "C", "C", "C", "C", "C", "C", "C", "C", "C", "C", "C", "C", "C", "C", "C", "C", "C", "C", "C", "C", "C", "C", "C", "C", "C", "C", "C", "C", "C", "C", "C", "C", "C", "C", "C", "C", "C", "C", "C", "C", "C", "C", "C", "C", "C", "C", "C", "C", "C", "C", "C", "C", "C", "C", "C", "C", "C", "C", "C", "C", "C", "C", "C", "C", "C", "C", "C", "C", "C", "C", "C", "C", "C", "C", "C", "C", "C", "C", "C", "C", "C", "C", "Cr", "Cr", "Cr", "Cr", "Cr", "Cr", "Cr", "Cr", "Cr", "Cr", "Cr", "Cr", "Cr", "Cr", "Cr", "Cr", "Cr", "Cr", "Cr", "Cr", "Cr", "Cr", "Cr", "Cr", "Cr", "Cr", "Cr", "Cr", "Cr", "Cr", "Cr", "Cr", "Cr", "Cr", "Cr", "Cr", "Cr", "Cr", "Cr", "Cr"], "positions_angstrom": [[-3.719, -6.396, 5.5], [-4.947, -4.269, 5.5], [-6.174, -2.143, 5.5], [-1.264, -6.396, 5.5], [-2.492, -4.269, 5.5], [-3.719, -2.143, 5.5], [-4.947, -0.017, 5.5], [1.191, -6.396, 5.5], [-0.037, -4.269, 5.5], [-1.264, -2.143, 5.5], [-2.492, -0.017, 5.5], [-0.037, -0.017, 5.5], [-2.492, -5.687, 5.5], [-3.719, -3.561, 5.5], [-4.947, -1.434, 5.5], [-0.037, -5.687, 5.5], [-1.264, -3.561, 5.5], [-2.492, -1.434, 5.5], [-1.264, -7.813, 5.5], [-4.947, -5.687, 5.5], [-6.174, -3.561, 5.5], [-0.037, -1.434, 5.5], [1.191, -7.813, 5.5], [-3.719, -7.813, 5.5], [-3.683, -6.378, 9.065], [-4.91, -4.252, 9.065], [-6.138, -2.126, 9.065], [-1.228, -6.378, 9.065], [-2.455, -4.252, 9.065], [-3.683, -2.126, 9.065], [-4.91, 0.0, 9.065], [1.228, -6.378, 9.065], [-0.0, -4.252, 9.065], [-1.228, -2.126, 9.065], [-2.455, 0.0, 9.065], [0.0, 0.0, 9.065], [-3.683, -4.961, 9.065], [-4.91, -2.835, 9.065], [-6.138, -0.709, 9.065], [-1.228, -4.961, 9.065], [-2.455, -2.835, 9.065], [-3.683, -0.709, 9.065], [-2.455, -7.087, 9.065], [1.228, -4.961, 9.065], [0.0, -2.835, 9.065], [-1.228, -0.709, 9.065], [0.0, -7.087, 9.065], [-4.91, -7.087, 9.065], [-3.672, -6.375, 12.789], [-4.9, -4.249, 12.791], [-6.127, -2.123, 12.789], [-1.217, -6.375, 12.788], [-2.444, -4.249, 12.789], [-3.672, -2.123, 12.791], [-4.899, 0.003, 12.791], [1.238, -6.375, 12.791], [0.011, -4.249, 12.79], [-1.217, -2.123, 12.788], [-2.444, 0.004, 12.791], [0.011, 0.003, 12.789], [-2.444, -5.666, 12.789], [-3.672, -3.54, 12.791], [-4.899, -1.414, 12.79], [0.011, -5.666, 12.79], [-1.217, -3.54, 12.79], [-2.444, -1.414, 12.792], [-1.217, -7.793, 12.791], [-4.9, -5.666, 12.792], [-6.127, -3.54, 12.791], [0.011, -1.414, 12.789], [1.238, -7.793, 12.791], [-3.672, -7.793, 12.79], [-3.623, -6.415, 16.266], [-4.852, -4.297, 16.354], [-6.085, -2.15, 16.228], [-1.174, -6.402, 16.228], [-2.403, -4.288, 16.213], [-3.63, -2.16, 16.239], [-2.387, -8.524, 16.258], [1.281, -6.412, 16.24], [0.068, -4.271, 16.258], [-1.168, -2.163, 16.266], [0.058, -8.55, 16.354], [-4.858, -8.541, 16.213], [-3.621, -5.001, 16.229], [-4.854, -2.854, 16.35], [-6.083, -0.733, 16.267], [-1.173, -4.986, 16.267], [-2.409, -2.878, 16.255], [-3.622, -0.739, 16.24], [-2.392, -7.112, 16.215], [1.288, -4.991, 16.24], [0.063, -2.86, 16.215], [-1.166, -0.748, 16.229], [0.056, -7.106, 16.35], [-4.864, -7.131, 16.255], [-1.121, -6.152, 18.348], [-3.641, -7.843, 18.174], [-1.192, -11.186, 18.347], [-6.144, -9.507, 18.349], [-6.07, -4.472, 18.347], [-1.186, -3.59, 18.174], [-3.689, -5.254, 18.349], [-1.16, -8.725, 18.347], [-6.102, -6.934, 18.347], [-3.576, -10.405, 18.348], [-2.401, -4.425, 20.167], [-4.843, -6.14, 20.195], [-2.418, -9.526, 20.196], [0.051, -7.833, 20.223], [-4.862, -11.241, 20.168], [-7.328, -5.273, 20.196], [-2.407, -6.989, 20.168], [0.067, -10.392, 20.195], [-4.856, -8.678, 20.167], [-4.859, -3.58, 20.223], [-1.18, -6.133, 22.108], [-3.635, -7.834, 22.108], [-1.18, -11.236, 22.108], [-6.09, -9.535, 22.108], [-6.09, -4.432, 22.108], [-1.18, -3.581, 22.108], [-3.635, -5.282, 22.108], [-1.18, -8.684, 22.108], [-6.09, -6.983, 22.108], [-3.635, -10.385, 22.108], [-2.408, -4.432, 24.191], [-4.863, -6.133, 24.191], [-2.408, -9.535, 24.191], [0.048, -7.834, 24.191], [-4.863, -11.236, 24.191], [-7.318, -5.282, 24.191], [-2.408, -6.983, 24.191], [0.048, -10.385, 24.191], [-4.863, -8.684, 24.191], [-4.863, -3.581, 24.191]]}, "structure_relaxed_by_DFT": {"cell_angstrom": [[-7.365, 0.0, 0.0], [2.455, -8.505, 0.0], [0.0, 0.0, 29.691]], "elements": ["C", "C", "C", "C", "C", "C", "C", "C", "C", "C", "C", "C", "C", "C", "C", "C", "C", "C", "C", "C", "C", "C", "C", "C", "C", "C", "C", "C", "C", "C", "C", "C", "C", "C", "C", "C", "C", "C", "C", "C", "C", "C", "C", "C", "C", "C", "C", "C", "C", "C", "C", "C", "C", "C", "C", "C", "C", "C", "C", "C", "C", "C", "C", "C", "C", "C", "C", "C", "C", "C", "C", "C", "C", "C", "C", "C", "C", "C", "C", "C", "C", "C", "C", "C", "C", "C", "C", "C", "C", "C", "C", "C", "C", "C", "C", "C", "Cr", "Cr", "Cr", "Cr", "Cr", "Cr", "Cr", "Cr", "Cr", "Cr", "Cr", "Cr", "Cr", "Cr", "Cr", "Cr", "Cr", "Cr", "Cr", "Cr", "Cr", "Cr", "Cr", "Cr", "Cr", "Cr", "Cr", "Cr", "Cr", "Cr", "Cr", "Cr", "Cr", "Cr", "Cr", "Cr", "Cr", "Cr", "Cr", "Cr"], "positions_angstrom": [[-3.719, -6.396, 5.5], [-4.947, -4.269, 5.5], [-6.174, -2.143, 5.5], [-1.264, -6.396, 5.5], [-2.492, -4.269, 5.5], [-3.719, -2.143, 5.5], [-4.947, -0.017, 5.5], [1.191, -6.396, 5.5], [-0.037, -4.269, 5.5], [-1.264, -2.143, 5.5], [-2.492, -0.017, 5.5], [-0.037, -0.017, 5.5], [-2.492, -5.687, 5.5], [-3.719, -3.561, 5.5], [-4.947, -1.434, 5.5], [-0.037, -5.687, 5.5], [-1.264, -3.561, 5.5], [-2.492, -1.434, 5.5], [-1.264, -7.813, 5.5], [-4.947, -5.687, 5.5], [-6.174, -3.561, 5.5], [-0.037, -1.434, 5.5], [1.191, -7.813, 5.5], [-3.719, -7.813, 5.5], [-3.683, -6.378, 9.065], [-4.91, -4.252, 9.065], [-6.138, -2.126, 9.065], [-1.228, -6.378, 9.065], [-2.455, -4.252, 9.065], [-3.683, -2.126, 9.065], [-4.91, 0.0, 9.065], [1.228, -6.378, 9.065], [0.0, -4.252, 9.065], [-1.228, -2.126, 9.065], [-2.455, 0.0, 9.065], [0.0, 0.0, 9.065], [-3.683, -4.961, 9.065], [-4.91, -2.835, 9.065], [-6.138, -0.709, 9.065], [-1.228, -4.961, 9.065], [-2.455, -2.835, 9.065], [-3.683, -0.709, 9.065], [-2.455, -7.087, 9.065], [1.228, -4.961, 9.065], [0.0, -2.835, 9.065], [-1.228, -0.709, 9.065], [0.0, -7.087, 9.065], [-4.91, -7.087, 9.065], [-3.681, -6.372, 12.521], [-4.908, -4.246, 12.526], [-6.136, -2.12, 12.523], [-1.226, -6.372, 12.524], [-2.453, -4.246, 12.525], [-3.681, -2.12, 12.528], [-4.908, 0.007, 12.523], [1.229, -6.372, 12.527], [0.002, -4.246, 12.524], [-1.226, -2.12, 12.523], [-2.453, 0.007, 12.526], [0.002, 0.007, 12.523], [-2.453, -5.663, 12.522], [-3.681, -3.537, 12.524], [-4.908, -1.411, 12.523], [0.002, -5.663, 12.522], [-1.225, -3.537, 12.52], [-2.453, -1.411, 12.526], [-1.226, -7.789, 12.524], [-4.908, -5.663, 12.527], [-6.136, -3.537, 12.524], [0.002, -1.411, 12.523], [1.23, -7.789, 12.525], [-3.68, -7.789, 12.523], [-3.616, -6.412, 15.868], [-4.848, -4.282, 15.904], [-6.076, -2.148, 15.862], [-1.166, -6.4, 15.862], [-2.392, -4.283, 15.828], [-3.623, -2.162, 15.895], [-2.389, -8.521, 15.881], [1.287, -6.414, 15.895], [0.066, -4.269, 15.881], [-1.161, -2.16, 15.868], [0.062, -8.535, 15.904], [-4.847, -8.535, 15.828], [-3.621, -4.994, 15.86], [-4.848, -2.86, 15.903], [-6.081, -0.73, 15.867], [-1.17, -4.982, 15.867], [-2.398, -2.873, 15.879], [-3.619, -0.729, 15.894], [-2.394, -7.112, 15.828], [1.291, -4.981, 15.894], [0.061, -2.859, 15.828], [-1.166, -0.742, 15.86], [0.062, -7.112, 15.903], [-4.853, -7.126, 15.879], [-1.174, -6.144, 18.139], [-3.627, -7.83, 18.031], [-1.184, -11.22, 18.134], [-6.083, -9.516, 18.138], [-6.074, -4.441, 18.134], [-1.172, -3.577, 18.031], [-3.628, -5.264, 18.138], [-1.163, -8.693, 18.134], [-6.094, -6.968, 18.134], [-3.629, -10.396, 18.139], [-2.398, -4.424, 20.175], [-4.847, -6.138, 20.179], [-2.41, -9.522, 20.179], [0.054, -7.83, 20.194], [-4.859, -11.236, 20.176], [-7.32, -5.27, 20.179], [-2.404, -6.984, 20.176], [0.063, -10.391, 20.179], [-4.853, -8.676, 20.175], [-4.856, -3.578, 20.194], [-1.174, -6.13, 22.262], [-3.629, -7.831, 22.262], [-1.174, -11.232, 22.262], [-6.084, -9.532, 22.262], [-6.084, -4.429, 22.262], [-1.174, -3.578, 22.262], [-3.629, -5.279, 22.262], [-1.174, -8.681, 22.262], [-6.084, -6.98, 22.262], [-3.629, -10.382, 22.262], [-2.401, -4.429, 24.344], [-4.856, -6.13, 24.344], [-2.401, -9.532, 24.344], [0.054, -7.831, 24.344], [-4.856, -11.232, 24.344], [-7.311, -5.279, 24.344], [-2.401, -6.98, 24.344], [0.054, -10.382, 24.344], [-4.856, -8.681, 24.344], [-4.856, -3.578, 24.344]]}, "notes_on_the_results": {"warnings": ["The ceramic itself would cleave for less than the work of adhesion, at 0.43 J/m².", "The film lies on a thinner slab than the surface energy is for, and wasn't tried on a thicker one.", "PET-MAD has no long-range dispersion, and widens the gaps between this crystal's layers. The lowest is held 6% too wide. DFT may have stopped before the upper ones closed, so a rise of the whole top layer isn't the film's doing, and the work to part may be a little low.", "By PET-MAD's energies of known phases, these two would react, by 0.12 eV an atom. This is their contact before any new phase has grown."]}, "run_times": ["search of a film's placings with PET-MAD (136 atoms): 142 s on 16 vCPUs (AMD EPYC).", "r²SCAN+rVV10 relaxation of a slab in our DFT code (136 atoms): 799 s on 60 vCPUs (Intel Xeon).", "r²SCAN+rVV10 relaxation of a slab in our DFT code, 5 runs (40 to 96 atoms): 81 to 172 s each on 16 vCPUs (Intel Xeon)."]}